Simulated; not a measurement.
{"series": "Capture at the levels of Mg_Hf in Hf₀.₅Zr₀.₅O₂ in hafnia's polar orthorhombic form, with Hf and Zr in alternate (001) planes", "what_changes": "the charge", "about": "These values are gathered from the members' own records, and the series may have further members that aren't given here. A pair of members is compared in the methods that have both. The methods disagree on it if two put it in opposite orders, each by more than any stated margin, and it's otherwise too close to tell if one is within that margin. Signs are counted likewise. A percentage is null where the mean size is within the margin. Agreement between methods doesn't show that they're right.", "quantities": [{"quantity": "the level above the valence band, in eV", "methods_and_checks": ["DFT, in supercells of 120 to 224 sites, with the screened hybrid HSE06, r²SCAN with 1/ε∞ of exact exchange (DD-r²SCAN), the middle-range hybrid HISS and plain r²SCAN. Each has its own band edges and its own curves, along the line between the two charges' minima. A small v is a vacancy. HSE06's levels passed their lab check, missing 55 measured ones, mostly in Si, Ge and GaN, by 0.13 eV on average (10% of the gap), while HISS's and r²SCAN's failed it. HSE06's differences within a host missed by 0.14 eV, nearly their own mean size, its only three in oxides were about 0.4 eV too shallow, and no gate oxide or silicon nitride was checked."], "members": [{"member": "(0/-1)", "note": "-1 is never the stable charge. Its own record has further notes. Its 0 is a form that was reached from a neighbouring charge, 0.73 eV (13% of the gap) under the search's, and other members may have such a form uncounted.", "HSE06": 1.75, "DD-r²SCAN": 1.85, "HISS": 2.24, "r²SCAN": 0.71}, {"member": "(-1/-2)", "note": "-1 is never the stable charge.", "HSE06": 1.09, "DD-r²SCAN": 1.52, "HISS": 1.67, "r²SCAN": 0.41}], "agreement": {"margin": 0.03, "all methods": {"on_each_member's_sign": {"disagree": 0}, "on_each_pair's_order": {"disagree": 0}}, "DD-r²SCAN against HSE06": {"on_each_member's_sign": {"disagree": 0}, "on_each_pair's_order": {"disagree": 0}, "mean_difference": 0.265, "mean_absolute_difference_as_percent_of_the_mean_size": 18.7, "mean_absolute_difference_in_changes_between_members_as_percent_of_their_mean_size": 50.0}, "HISS against HSE06": {"on_each_member's_sign": {"disagree": 0}, "on_each_pair's_order": {"disagree": 0}, "mean_difference": 0.535, "mean_absolute_difference_as_percent_of_the_mean_size": 37.7, "mean_absolute_difference_in_changes_between_members_as_percent_of_their_mean_size": 13.6}, "r²SCAN against HSE06": {"on_each_member's_sign": {"disagree": 0}, "on_each_pair's_order": {"disagree": 0}, "mean_difference": -0.86, "mean_absolute_difference_as_percent_of_the_mean_size": 60.6, "mean_absolute_difference_in_changes_between_members_as_percent_of_their_mean_size": 54.5}}}, {"quantity": "the mean of the two charges' relaxation energies, in eV", "methods_and_checks": ["DFT, in supercells of 120 to 224 sites, with the screened hybrid HSE06, r²SCAN with 1/ε∞ of exact exchange (DD-r²SCAN), the middle-range hybrid HISS and plain r²SCAN. Each has its own band edges and its own curves, along the line between the two charges' minima. A small v is a vacancy. These missed their lab check: 20 in HSE06, mostly in GaN, were too large by 0.17 eV on average (53% of their mean), as an offset and not a factor, though changes within a host were good to 28%."], "members": [{"member": "(0/-1)", "note": "-1 is never the stable charge. Its own record has further notes. Its 0 is a form that was reached from a neighbouring charge, 0.73 eV (13% of the gap) under the search's, and other members may have such a form uncounted. HSE06's, DD-r²SCAN's, HISS's and r²SCAN's rest on an extended curve. In r²SCAN the relaxation energy of Mg_Hf(0) is from a calculated point that the curves leave out, where the carrier has partly spread.", "HSE06": 3.68, "DD-r²SCAN": 3.77, "HISS": 4.37}, {"member": "(-1/-2)", "note": "-1 is never the stable charge. HSE06's, DD-r²SCAN's and r²SCAN's rest on an extended curve.", "HSE06": 1.32, "DD-r²SCAN": 1.42, "HISS": 1.55}]}, {"quantity": "the classical barrier to capturing an electron, in eV, where the level is in the gap and the curves give one under 2.5", "methods_and_checks": ["DFT, in supercells of 120 to 224 sites, with the screened hybrid HSE06, r²SCAN with 1/ε∞ of exact exchange (DD-r²SCAN), the middle-range hybrid HISS and plain r²SCAN. Each has its own band edges and its own curves, along the line between the two charges' minima. A small v is a vacancy. These missed their lab check: half of 16 in HSE06 were 0.12 to 2.3 eV where the measured activation energy is under 0.09, so a high one doesn't show that the real capture is slow."], "members": [{"member": "(0/-1)", "note": "-1 is never the stable charge. Its own record has further notes. Its 0 is a form that was reached from a neighbouring charge, 0.73 eV (13% of the gap) under the search's, and other members may have such a form uncounted. HSE06's, DD-r²SCAN's, HISS's and r²SCAN's rest on an extended curve.", "HSE06": 0.02, "DD-r²SCAN": 0.0, "HISS": 0.04, "r²SCAN": 0.01}, {"member": "(-1/-2)", "note": "-1 is never the stable charge."}]}, {"quantity": "the classical barrier to capturing a hole, in eV, where the level is in the gap and the curves give one under 2.5", "methods_and_checks": ["DFT, in supercells of 120 to 224 sites, with the screened hybrid HSE06, r²SCAN with 1/ε∞ of exact exchange (DD-r²SCAN), the middle-range hybrid HISS and plain r²SCAN. Each has its own band edges and its own curves, along the line between the two charges' minima. A small v is a vacancy. These missed their lab check: half of 16 in HSE06 were 0.12 to 2.3 eV where the measured activation energy is under 0.09, so a high one doesn't show that the real capture is slow."], "members": [{"member": "(0/-1)", "note": "-1 is never the stable charge. Its own record has further notes. Its 0 is a form that was reached from a neighbouring charge, 0.73 eV (13% of the gap) under the search's, and other members may have such a form uncounted."}, {"member": "(-1/-2)", "note": "-1 is never the stable charge. HSE06's, DD-r²SCAN's, HISS's and r²SCAN's rest on an extended curve.", "HSE06": 0.0, "DD-r²SCAN": 0.01, "HISS": 0.01, "r²SCAN": 0.06}]}]}